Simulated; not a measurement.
{"formula": "CsRb2CdF6", "space_group": "P-1", "property": "band gap", "method": {"name": "HSE06, without phonons or spin–orbit coupling", "program": "dft", "known_error": "We have no test on such magnets, and in our tests on 44 magnetic insulators of 3d metals HSE06 missed the measured gap by 0.7 eV on average."}, "notes": ["The least direct gap is taken within one spin.", "HSE06's band edges were sought on its k-mesh, at points where the ground state's bands lie at or near their edges, and where its own levels pointed to a narrower gap. So a place that symmetry doesn't fix is usually taken from those bands, and is only rough.", "Coordinates of k are in the reciprocal axes of the conventional cell.", "The remaining notes are on the crystal's structure and ground state.", "Without a U, r²SCAN can turn an insulating oxide or halide with moments into a metal.", "r²SCAN can give a metal moments that are too large, or that the real one lacks, and can choose the wrong order."], "caution": "The crystal's structure or ground state is in some doubt; see the notes after the results.", "structure": {"cell": {"a": 6.414, "b": 6.719, "c": 6.812, "alpha": 62.35, "beta": 60.65, "gamma": 61.15}, "sites": [["Cs", "1a", 0, 0, 0], ["Rb", "2i", 0.2205, 0.2643, 0.2771], ["Cd", "1h", 0.5, 0.5, 0.5], ["F", "2i", 0.2242, 0.6497, 0.3327], ["F", "2i", 0.2437, 0.3481, 0.8201], ["F", "2i", 0.3425, 0.812, 0.6073]], "relaxed_in": "r²SCAN", "starting_structure": "a calculated one from the Alexandria database"}, "values": {"band_gap_eV": 0.28, "gap_type": "indirect", "valence_top_at": "zone-boundary point k = (0.5, 0, 0)", "conduction_bottom_at": "zone-boundary point k = (0.5, 0, 0.5)", "least_direct_gap_eV": 0.42, "least_direct_gap_at": "near k = (0.24, −0.12, 0.16)", "sizes_of_the_largest_moments_within_atomic_spheres_μB": {"F": 0.24, "Cd": 0.22}}, "ground_state": {"method": "r²SCAN", "program": "dft", "energy_above_hull_meV_per_atom": 50, "band_gap_eV": 0.0, "magnetic_order": "ferromagnetic", "kind_of_order_is_decided_in_this_method": false}, "notes_on_the_results": {"notes": ["Both edges belong to the minority spin.", "The remaining notes are on the crystal's structure and ground state.", "The magnetic order is undecided, since the lowest states are too close to rank with confidence."]}, "run_times": {"this_property": ["HSE06 single point with band energies, 3 runs (10 atoms, 80 k-points, spin-polarised): from 42 s (bands at 8 k-points) to 66 s (bands at 14 k-points) on 16 vCPUs (Intel Xeon), summing to 2.6 min."]}}